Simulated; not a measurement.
{"material": "amorphous As₄₃Ge₂₇Te₃₀", "family": "infrared chalcogenide glasses", "design": {"base": "As", "second": "Te", "second_percent": 30, "third": "Ge", "third_percent": 27, "fourth": null, "fourth_percent": 0}, "nominal_atomic_percent": {"As": 43.0, "Ge": 27.0, "Te": 30.0}, "method": "A learned potential (a NEP) cooled 6 melts of about 99 atoms (starting temperature 1200 K) at 0.7 K/ps, under 0.3 GPa, and another, PET-MAD, annealed them. r²SCAN+rVV10 then relaxed each glass's atoms and volume at 0 K. The melts were cooled under a load, which was chosen to bring six trial glasses near their measured densities. So fast a quench leaves more disorder than a real glass has, and the composition may really crystallise or unmix. The cells were relaxed in r²SCAN+rVV10 at one k-point, without spin, first by VASP and then more tightly by our DFT code, which moved a cell's atoms by up to 0.85 Å. The density, the neighbours, the spectrum and HSE06's levels are our DFT code's, of the cells as it left them. The moduli, the formation energy and any dielectric constant are VASP's, of the cells as VASP had left them. A cell counts as relaxed if no force is over 0.15 eV/Å. A learned potential proposes how the ions follow a strain or a field, and directions in which it slides are pinned. That can leave one cell's modulus a fifth too high. The moduli are Voigt's averages, an upper bound. Neighbours are counted within 0.4 Å of the sum of their covalent radii but not across four-membered rings, and their means are over the atoms. The mean bond length averages each kind of bond's median. The formation energy is from the elements' crystals and molecules, whose runs had their own cutoff and k-meshes, with no correction. The electrons' responses are plain r²SCAN's. The spectrum is our DFT code's, of independent electrons on a 2×2×2 mesh, with the empty bands raised by HSE06's shift. Tauc's line is fitted where α is 100,000 to 400,000 per cm. The index is at 1550 nm, from that spectrum alone. The index leaves out the defects' absorption, below the Tauc gap or under 0.25 eV in r²SCAN. A nearly gapless cell's index can be a fifth from the others'. In plain r²SCAN the mean gap of the cells is 0.49 eV at Γ, but 0.32 eV on the spectrum's mesh, so a gap at Γ can overstate a cell's band gap.", "check_against_measurements": {"summary": "Against measurements on chalcogenide films and glasses, this method's mean error, and its root-mean-square error in a change, were: density 3% low and 4% (32 cases, and 1 with no value); Young's modulus 14% low and 20% (32 cases); index 7% high and 11% (18 cases); dielectric constant κ 4% high and 24% (8 cases, and 2 with no value); Tauc gap 22% low and 29% (27 cases). Over amorphous materials of all sorts, they were 1% high and 2% for 50 bond lengths, and 1% high and 13% for 53 coordination numbers. Between like materials the Tauc gap did no better than predicting no change. There were too few cases to judge dielectric constant κ. No formation energy or thermal conductivity was compared. The check didn't have our DFT code's relaxation, spectra and levels, so the errors with those are untested.", "properties": {"density": {"bar": "met", "least_change_taken_as_resolved": "10%"}, "Young's modulus": {"bar": "missed, with an error in a change of 20%, against a bar of 13% and 44% for predicting no change", "least_change_taken_as_resolved": "22%"}, "refractive index": {"bar": "missed, with an error in a change of 11%, against a bar of 3.5% and 22% for predicting no change", "least_change_taken_as_resolved": "13%"}, "mean bond length": {"bar": "missed, with an error in a change of 2.7% among films, against a bar of 2% and 22% for predicting no change", "least_change_taken_as_resolved": "4%"}, "mean coordination number": {"bar": "missed, with an error in a change of 13% (15% among films), against a bar of 10% and 69% for predicting no change", "least_change_taken_as_resolved": "17%"}}, "failed": {"Tauc gap, between like materials": "an error in a change of 29%, against a bar of 9% and 24% for predicting no change"}}, "density_g_per_cm3": {"mean": 5.199, "standard_error": 0.029, "cells": 6}, "youngs_modulus_gpa": null, "refractive_index": {"mean": 4.322, "standard_error": 0.094, "cells": 6}, "tauc_gap_ev": {"mean": 0.606, "standard_error": 0.057, "cells": 6}, "mean_coordination": {"mean": 2.99, "standard_error": 0.014, "cells": 6}, "mean_bond_length_angstrom": {"mean": 2.556, "standard_error": 0.003, "cells": 6}, "formation_energy_ev_per_atom": {"mean": 0.087, "standard_error": 0.002, "cells": 6}, "reuss_lower_bound_on_youngs_modulus_gpa": null, "neighbours": {"As": {"As": {"number": 1.648, "median_distance_angstrom": 2.486}, "Ge": {"number": 1.016, "median_distance_angstrom": 2.483}, "Te": {"number": 0.387, "median_distance_angstrom": 2.65}}, "Ge": {"As": {"number": 1.615, "median_distance_angstrom": 2.483}, "Ge": {"number": 0.398, "median_distance_angstrom": 2.507}, "Te": {"number": 1.776, "median_distance_angstrom": 2.641}}, "Te": {"As": {"number": 0.553, "median_distance_angstrom": 2.65}, "Ge": {"number": 1.598, "median_distance_angstrom": 2.641}, "Te": {"number": 0.034, "median_distance_angstrom": 3.079}}}, "spectrum": {"note": "Near and below the gap it includes the defect states that so fast a quench leaves. There one cell's transition can dominate, and so coarse a mesh can exaggerate it. Points that those lowest transitions dominate are left out.", "photon_energy_ev": [0.1, 1.1, 1.6, 2.1, 2.6, 3.1, 3.6], "epsilon_2": [0.0, 6.004, 9.691, 12.364, 14.232, 15.048, 15.074]}, "each_cells_hse06_gap_between_levels_at_gamma_ev": [0.512, 0.867, 0.791, 0.803, 0.375, 0.916], "hse06_shift_of_the_spectrum_ev": 0.296, "each_cells_refractive_index": [4.578, 4.008, 4.453, 4.309, 4.521, 4.094], "notes_on_the_results": {"why_null": "Values of youngs_modulus_gpa and reuss_lower_bound_on_youngs_modulus_gpa that aren't known to be sound are left out.", "remarks": ["Cell 1 gave no response to a field. As VASP had left it, its gap in r²SCAN is under 0.25 eV, which is too narrow for a finite field.", "Cell 2 gave no response to a field. As VASP had left it, its electrons didn't converge along every axis, and its response is left out.", "Cell 4 gave no response to a field. As VASP had left it, its ε∞ was very uneven or far too large, as a level in the gap can make it, and is left out.", "HSE06's highest filled and lowest empty levels at Γ may be a defect's.", "HSE06's shift is how much further apart it puts the six levels on each side of the gap, on average, than r²SCAN does.", "Tauc's line is fitted to the cells' mean r²SCAN spectrum of independent electrons, raised by HSE06's shift, where α is 100,000 to 400,000 cm⁻¹.", "The cells that have a spectrum have a mean density of 5.199 g/cm³.", "These cells' mean spectrum absorbs at the index's wavelength (α is about 30,000 cm⁻¹), so that figure is the real part."]}, "run_times": ["melt and quench on a learned NEP in LAMMPS, and an anneal on PET-MAD-S 1.6, 6 runs (97 to 101 atoms): 859 to 997 s each on 4 vCPUs (AMD EPYC).", "r²SCAN+rVV10 relaxation in our DFT code, 6 runs (97 to 101 atoms): 57 to 164 s each on 8 vCPUs (AMD EPYC, Intel Xeon).", "r²SCAN optical spectrum and HSE06 levels in our DFT code, 6 runs (97 to 101 atoms): 100 to 128 s each on 16 vCPUs (AMD EPYC)."]}